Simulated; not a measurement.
{"formula": "Ca2FeTeO6", "space_group": "P-1", "property": "electric field gradients and quadrupole couplings", "method": {"name": "r²SCAN+U (U = 2.5 eV on Fe)", "program": "dft", "known_error": "In our tests on 74 crystals, none a known magnet or with a U, 83 quadrupole couplings lay typically 10% from the measured ones, but small ones can be far off, and in four salts with nearly degenerate d orbitals Fe's Mössbauer splittings were mostly 1.6 to 3 times too large."}, "notes": ["The gradients are for atoms at rest. Vzz is the tensor's principal value of largest size. A coupling is the size of eQVzz/h, for the isotope's tabulated quadrupole moment Q (Stone, IAEA, INDC(NDS)-0833, 2021). A site's number counts its element's sites in the structure's order.", "Spin–orbit coupling is left out, which can move the gradients at and beside Te. In our tests it moved some heavy elements' by next to nothing, and Bi's in Bi₂Se₃ by over half.", "The gradients are those of the magnetic state, whose order, uneven filling of the orbitals or slight distortion can give a site a gradient or an asymmetry that the structure's symmetry forbids. Where it makes a site's atoms differ, the largest is given. An NQR line leaves out the hyperfine field of that order, which would split it.", "The remaining notes are on the crystal's structure and ground state.", "In our tests on oxides, the gap in r²SCAN with a U missed measured ones by 0.5 eV on average, and was about as often too wide as too narrow.", "r²SCAN+U can choose the wrong magnetic order, or give one to a crystal that really has none."], "caution": "The crystal's structure or ground state is in some doubt; see the notes after the results.", "structure": {"cell": {"a": 5.531, "b": 5.502, "c": 5.529, "alpha": 118.97, "beta": 91.73, "gamma": 118.85}, "sites": [["Ca", "2i", 0.2704, 0.5022, 0.7416], ["Fe", "1a", 0, 0, 0], ["Te", "1f", 0.5, 0, 0.5], ["O", "2i", 0.1653, 0.538, 0.2834], ["O", "2i", 0.309, 0.1098, 0.3111], ["O", "2i", 0.3334, 0.1224, 0.8023]], "relaxed_in": "r²SCAN+U (U = 2.5 eV on Fe)", "starting_structure": "a calculated one from the Alexandria database"}, "values": {"sites": {"Ca": {"Vzz_1e21_V_per_m2": -2.83, "asymmetry": 0.58, "isotope": "43Ca", "quadrupole_coupling_size_MHz": 2.79, "highest_NQR_line_MHz": 0.577}, "Fe": {"Vzz_1e21_V_per_m2": 15.1, "asymmetry": 0.1}, "Te": {"Vzz_1e21_V_per_m2": 5.52, "asymmetry": 0.28}, "O1": {"Vzz_1e21_V_per_m2": 11.5, "asymmetry": 0.06, "Vzz_axis": "towards a neighbouring Te", "isotope": "17O", "quadrupole_coupling_size_MHz": 7.12, "highest_NQR_line_MHz": 2.13}, "O2": {"Vzz_1e21_V_per_m2": 10.3, "asymmetry": 0.01, "Vzz_axis": "towards a neighbouring Te", "isotope": "17O", "quadrupole_coupling_size_MHz": 6.39, "highest_NQR_line_MHz": 1.92}, "O3": {"Vzz_1e21_V_per_m2": 11.1, "asymmetry": 0.09, "Vzz_axis": "towards a neighbouring Te", "isotope": "17O", "quadrupole_coupling_size_MHz": 6.85, "highest_NQR_line_MHz": 2.05}}}, "ground_state": {"method": "r²SCAN+U", "program": "dft", "energy_above_hull_meV_per_atom": 56, "magnetic_order": "antiferromagnetic"}, "notes_on_the_results": {"notes": ["By Löwdin's projections, O1's p orbital along the axis of Vzz holds 1.52 electrons, and the two across it 1.80 each on average; O2's p orbital along the axis of Vzz holds 1.54 electrons, and the two across it 1.80 each on average; O3's p orbital along the axis of Vzz holds 1.52 electrons, and the two across it 1.80 each on average. These counts move charge from anions to cations, so they compare only between sites with like neighbours, and to about 0.03 electron. In our tests such counts followed large changes of a gradient, but not always those of about 10%.", "The remaining notes are on the crystal's structure and ground state.", "The electrons with a U may settle in several states, and this is the lowest that a search found in this cell."]}, "run_times": {"this_property": ["r²SCAN+U single point with electric field gradients (20 atoms, 224 k-points, spin-polarised): 65 s on 16 vCPUs (AMD EPYC).", "r²SCAN+U single point (20 atoms, 224 k-points, spin-polarised): 2.1 min on 16 vCPUs (AMD EPYC).", "Together these used 52 vCPU-minutes."]}}